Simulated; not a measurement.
{"formula": "Tl5AmS4", "space_group": "C2/m", "property": "orbital make-up of the electronic states", "method": {"name": "r²SCAN+rVV10, with Löwdin's projections of the states", "program": "our DFT code", "known_error": "In our tests on 61 crystals, our DFT code and VASP agreed within 0.05 eV on a centre and 1 point on a share nine times in ten, but another choice of orbitals often changes a share by 10 to 60% of itself, and typically moves a centre by 0.1 eV, or by 0.3 for an early metal's d and 0.7 for a metal's p."}, "notes": ["Our DFT code projects the states on free atoms' orbitals, made orthogonal by Löwdin's method, and our own script averages over energy, so counts and shares are approximate.", "A shell's centre is the mean energy of the middle 80% of its filled states, over all its element's atoms, and its marks are the means around their 10% and 90% points. Its count includes its share of the bonds, so a formally empty shell has one too.", "Energies are from the Fermi level, and states are counted down to −12 eV, or −17 for Tl 6s, Tl 6p, Am 6d and S 3p. A shell may have gaps between its marks, so its centre is a mean and needn't be a level. Weight in a distant band can pull a mark far out, and the centre too.", "In reality the 5f states of Am are much changed by spin–orbit coupling and by correlation, which are left out, so their figures are only a rough guide.", "Densities of states are of both spins, and are converged to about 5%, except beside narrow peaks and in dips. Those at the Fermi level are averaged over about 0.1 eV, so beside a steep edge they take in its tail.", "The rest of the states lies in shells that aren't named, such as most elements' outer s, or in no orbital, as between the atoms. Most metals' empty p shells aren't projected on, so their neighbours' counts and shares take in part of that weight.", "The d shell of Am is wide enough to take in part of the neighbours' states, so its weight in the filled states and at the Fermi level can be too high.", "These states are calculated without spin–orbit coupling, which would split Tl 6p.", "The remaining notes are on the crystal's structure and ground state.", "Nearly all the compounds of Am from which the hull is built are copies of like elements' compounds, so a missing competing phase is likelier than usual.", "A partly filled 5f shell has several states in r²SCAN, and a calculation can end in one that is up to 0.1 eV per atom above the lowest, with another gap and another ranking of the magnetic orders. In our tests against measurement, r²SCAN bound trivalent americium too weakly, by about 0.8 eV for each Am atom, and tetravalent by 0.4. So it can make americium divalent where it really isn't.", "The ground state's moments on americium are the spins alone, without the orbital moments that spin–orbit coupling brings. In trivalent americium, the usual kind, the orbital moment cancels the spin, so americium may really have no moment.", "r²SCAN puts the filled 5f levels of americium too high and the empty ones too low, which can close a gap, and then makes its magnetic order unreliable.", "r²SCAN+rVV10 can give a metal moments that are too large, or that the real one lacks, and can choose the wrong order."], "caution": "The crystal's structure or ground state is in some doubt; see the notes after the results.", "values": {"filled_shells": {"Tl 6s": {"electrons_per_atom": 1.7, "centre_eV": -4.96, "lower_mark_eV": -6.9, "upper_mark_eV": -1.4}, "Tl 6p": {"electrons_per_atom": 1.1, "centre_eV": null, "lower_mark_eV": null, "upper_mark_eV": -1.4}, "Am 6d": {"electrons_per_atom": 2.0, "centre_eV": null, "lower_mark_eV": null, "upper_mark_eV": -1.6}, "Am 5f": {"electrons_per_atom": 6.4, "centre_eV": -0.93, "lower_mark_eV": -2.0, "upper_mark_eV": -0.3}, "S 3p": {"electrons_per_atom": 4.6, "centre_eV": -2.51, "lower_mark_eV": -5.1, "upper_mark_eV": -1.2}}, "states_at_the_fermi_level_per_eV_per_atom": 0.2, "mean_states_per_eV_per_atom_in_ranges_from_the_fermi_level": {"−1.5 to 0 eV": 0.69, "−0.3 to 0 eV": 0.25, "0 to 0.3 eV": 0.18, "0 to 1.5 eV": 0.15}, "shares_at_the_fermi_level_percent": {"Am 5f": 70, "S 3p": 22, "Tl 6p": 4, "Tl 6s": 1, "Am 6d": 1, "the rest": 1}, "states_at_the_fermi_level_per_eV_per_atom_of_its_element": {"Tl 6s": 0.005, "Tl 6p": 0.016, "Am 6d": 0.016, "Am 5f": 1.37, "S 3p": 0.11}}, "structure": {"cell": {"a": 18.131, "b": 4.154, "c": 8.218, "beta": 112.41}, "sites": [["Tl", "2a", 0, 0, 0], ["Tl", "4i", 0.3036, 0, 0.1914], ["Tl", "4i", 0.3446, 0, 0.7104], ["Am", "2c", 0, 0, 0.5], ["S", "4i", 0.1612, 0, 0.5355], ["S", "4i", 0.4677, 0, 0.2568]], "relaxed_in": "r²SCAN+rVV10", "starting_structure": "a guess, made by putting other elements into another crystal's structure, with its cell estimated from like compounds, by learned potentials and a fit to DFT's volumes"}, "ground_state": {"method": "r²SCAN+rVV10", "program": "our DFT code", "energy_above_hull_meV_per_atom": 24, "magnetic_order": "ferromagnetic", "kind_of_order_is_decided_in_this_method": false}, "notes_on_the_results": {"notes": ["Part of Tl 6p lies far down, among the s bands, which pull its lower mark down to −12.1 eV, and can pull its centre too, which comes out at −4.18 eV, so neither is given as a value.", "Part of Am 6d lies far down, among the s bands, which pull its lower mark down to −12.8 eV, and can pull its centre too, which comes out at −5.13 eV, so neither is given as a value.", "Within 1.5 eV of the Fermi level the density of states, per eV and atom and averaged over about 0.1 eV, is highest (1.12) at −1.45 eV. Within 1.5 eV of the Fermi level it is lowest (0.10) at +0.60 eV.", "The remaining notes are on the crystal's structure and ground state.", "The magnetic order is undecided, since the lowest states are too close to rank with confidence.", "The ground state's bands, in r²SCAN+rVV10, touch or overlap only slightly, and that functional can close a real gap.", "Spin–orbit coupling takes the ground state's density of states at the Fermi level from 0.20 to 0.45 per eV per atom."]}, "run_times": {"this_property": ["Our DFT code, r²SCAN+rVV10 single point with density of states (10 atoms, 405 k-points, 2,304-point k-mesh for the density of states, spin-polarised): 5.2 min on 16 vCPUs (Intel Xeon)."]}}